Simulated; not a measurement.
{"formula": "Ca2Zn15Al2", "space_group": "R-3m", "property": "electric field gradients and quadrupole couplings", "method": {"name": "r²SCAN", "program": "dft", "known_error": "In our tests on 74 crystals, 83 quadrupole couplings of various elements lay typically 10% from the measured ones, and within 25% four times in five, though small ones can be far off."}, "notes": ["The gradients are for atoms at rest. Vzz is the tensor's principal value of largest size. A coupling is the size of eQVzz/h, for the isotope's tabulated quadrupole moment Q (Stone, IAEA, INDC(NDS)-0833, 2021). A site's number counts its element's sites in the structure's order."], "caution": "Some of these results are doubtful; see the notes after them.", "structure": {"cell": {"a": 8.963, "c": 13.074}, "sites": [["Ca", "6c", 0, 0, 0.3393], ["Zn", "9d", 0.5, 0, 0.5], ["Zn", "18f", 0.2979, 0, 0], ["Zn", "18h", 0.1633, 0.8367, 0.4878], ["Al", "6c", 0, 0, 0.0995]], "relaxed_in": "r²SCAN", "starting_structure": "a calculated one from the Alexandria database"}, "values": {"sites": {"Ca": {"Vzz_1e21_V_per_m2": 0.25, "asymmetry": 0.0, "isotope": "43Ca", "quadrupole_coupling_size_MHz": 0.243, "highest_NQR_line_MHz": 0.052}, "Zn1": {"Vzz_1e21_V_per_m2": -1.14, "asymmetry": 0.42, "isotope": "67Zn", "quadrupole_coupling_size_MHz": 3.37, "highest_NQR_line_MHz": 0.978}, "Zn2": {"Vzz_1e21_V_per_m2": 2.86, "asymmetry": 0.84, "isotope": "67Zn", "quadrupole_coupling_size_MHz": 8.43, "highest_NQR_line_MHz": 2.29}, "Zn3": {"Vzz_1e21_V_per_m2": -1.02, "asymmetry": 0.64, "isotope": "67Zn", "quadrupole_coupling_size_MHz": 3.02, "highest_NQR_line_MHz": 0.849}, "Al": {"Vzz_1e21_V_per_m2": -1.99, "asymmetry": 0.0, "Vzz_axis": "along c (towards a neighbouring Al)", "isotope": "27Al", "quadrupole_coupling_size_MHz": 7.06, "highest_NQR_line_MHz": 2.12}}}, "ground_state": {"method": "r²SCAN", "program": "dft", "energy_above_hull_meV_per_atom": 18, "magnetic_order": "none"}, "notes_on_the_results": {"notes": ["By Löwdin's projections, Al's p orbital along the axis of Vzz holds 1.05 electrons, and the two across it 1.13 each on average. These counts move charge from anions to cations, so they compare only between sites with like neighbours, and to about 0.03 electron. In our tests an imbalance of under 0.2 electron followed the gradient poorly.", "At Ca, Zn1, Zn2 and Zn3, a coarser mesh of k-points may change the gradient by up to a quarter, or by 0.04 × 10²¹ V/m² where it is small.", "Where the asymmetry is near 1, Vzz's sign and axis say little."]}, "run_times": {"this_property": ["r²SCAN single point with electric field gradients, 2 runs (19 atoms): 16 s (400 k-points) and 20 s (720 k-points) on 16 vCPUs (AMD EPYC).", "r²SCAN single point (19 atoms, 400 k-points): 24 s on 16 vCPUs (AMD EPYC).", "Together these used 16 vCPU-minutes."]}}